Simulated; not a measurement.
{"formula": "Mg2Pd3In", "space_group": "P-3m1", "property": "Bader charges", "method": {"name": "r²SCAN, with Bader's analysis of the density", "program": "our DFT code", "known_error": "In our tests on over 100 crystals, our DFT code's and VASP's mean charges of an element differed by 0.01 e in the median, and by about 0.3 e at most, in perchlorates, where our DFT code's match a calculation with all the electrons."}, "notes": ["Sites are numbered by element in the order of the structure's list, and are given only where an element's atoms differ by 0.05 e or more.", "A Bader charge is not an oxidation state: in a salt it's usually smaller, and in an alloy it also counts how the atoms share the space.", "Our own script averages the atoms' charges, and gives any maximum of the density on a bond between two like atoms of a non-metal or metalloid to those atoms.", "Electrons between the atoms, as in an electride, count as an atom's unless the density has a maximum there."], "values": {"mean_charges_e": {"Mg": 1.6, "Pd": -1.21, "In": 0.43}, "charges_of_unlike_sites_e": {"Pd1": -1.28, "Pd2": -1.17}, "mean_basin_volumes_Å3": {"Mg": 5.6, "Pd": 23.2, "In": 17.1}}, "structure": {"cell": {"a": 4.522, "c": 5.526}, "sites": [["Mg", "2d", "1/3", "2/3", 0.1646], ["Pd", "1a", 0, 0, 0], ["Pd", "2d", "1/3", "2/3", 0.6719], ["In", "1b", 0, 0, 0.5]], "relaxed_in": "r²SCAN", "starting_structure": "a calculated one from the Alexandria database"}, "ground_state": {"method": "r²SCAN", "program": "our DFT code", "energy_above_hull_meV_per_atom": 0, "magnetic_order": "none"}, "run_times": {"this_property": ["Our DFT code, r²SCAN single point with Bader charges (6 atoms, 972 k-points): 16 s on 4 vCPUs (AMD EPYC)."]}}